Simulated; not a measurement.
{"formula": "AgCuHgGeTe4", "space_group": "I-4", "property": "a calculation that gave no result", "of": {"calculation": "the electrons' response", "settings": {"functional": "hse06"}}, "method": {"name": "the electrons' response in HSE06, for the crystal as relaxed in r²SCAN+rVV10", "program": "dft"}, "notes": ["The remaining notes are on the crystal's structure and ground state.", "r²SCAN+rVV10 puts Cu's and Ag's filled d levels too high, so such a compound's gap is typically 0.6 to 1.1 eV too narrow, and can close."], "structure": {"cell": {"a": 6.289, "c": 12.071}, "sites": [["Ag", "2a", 0, 0, 0], ["Cu", "2b", 0, 0, 0.5], ["Hg", "2c", 0, 0.5, 0.25], ["Ge", "2d", 0, 0.5, 0.75], ["Te", "8g", 0.2211, 0.2521, 0.6177]], "relaxed_in": "r²SCAN+rVV10", "starting_structure": "a calculated one from the Open Quantum Materials Database"}, "ground_state": {"method": "r²SCAN+rVV10", "program": "dft", "energy_above_hull_meV_per_atom": 8, "magnetic_order": "none"}, "notes_on_the_results": {"notes": ["The electrons, or their response, did not reach self-consistency."]}, "run_times": {"this_calculation": ["HSE06 single point (8 atoms, 32 k-points): 36 s on 16 vCPUs (AMD EPYC).", "HSE06 DFPT permittivity and Born charges with their ground state, with its SCF unconverged, 2 runs (8 atoms, 32 k-points): 12 to 21 s each on 16 vCPUs (AMD EPYC).", "Together these used 18 vCPU-minutes."]}}